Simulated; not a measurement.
{"formula": "AgGeSbO5", "space_group": "C2/c", "property": "Seebeck coefficient against doping and temperature", "of": {"carriers": "holes"}, "method": {"name": "Boltzmann equation at a constant relaxation time, on r²SCAN's bands with spin–orbit coupling", "program": "The DFT code and BoltzTraP2 26.3.1", "known_error": "In our tests on 18 doped crystals with gaps under 1 eV in r²SCAN, it missed 76 measured coefficients by 24 μV/K in the median, and nine in ten by under 100."}, "notes": ["BoltzTraP2 interpolated the bands from 215 k-points that symmetry leaves distinct, and misses further points near the edges by about 2 meV.", "Each mass is that of one parabolic band with as many holes and the same conductivity or Seebeck coefficient. Those are of the holes alone, and count the undoped crystal's own among them.", "The values without an axis are for grains of all orientations side by side. In so low a symmetry the axes are the conductivity's principal ones, which are found anew at each doping and temperature.", "While one sign of carrier conducts, the coefficient depends on how the relaxation time changes with energy, and not on its length. The second set of values has scattering in proportion to the density of states, which in doped crystals missed measurements by more, nearly always falling short, and sometimes had the wrong sign.", "Doping only moves the Fermi level in the static crystal's bands, which is crude at 10²¹ per cm³. Phonon drag and polarons are left out, and whether the crystal can be so doped or so heated isn't calculated.", "The remaining notes are on the crystal's structure and ground state.", "r²SCAN puts Cu's and Ag's filled d levels too high, so such a compound's gap is typically 0.8 to 1.5 eV too narrow, and can close."], "caution": "Some of these results are doubtful; see the notes after them.", "structure": {"cell": {"a": 6.84, "b": 8.999, "c": 7.301, "beta": 115.1}, "sites": [["Ag", "4e", 0, 0.3361, 0.25], ["Ge", "4e", 0, 0.6876, 0.25], ["Sb", "4a", 0, 0, 0], ["O", "4e", 0, 0.0754, 0.25], ["O", "8f", 0.1061, 0.2003, 0.6164], ["O", "8f", 0.1964, 0.4319, 0.9195]], "relaxed_in": "r²SCAN", "starting_structure": "a calculated one from the Alexandria database"}, "values": {"net_doping_per_cm3": [1e+18, 1e+19, 1e+20, 1e+21], "seebeck_coefficient_microvolt_per_K": {"300 K": [750, 552, 356, 176], "600 K": [694, 639, 442, 247], "900 K": [-436, 87, 457, 269]}, "seebeck_coefficient_with_scattering_by_density_of_states_microvolt_per_K": {"300 K": [654, 456, 260, 88], "600 K": [-750, 431, 390, 207], "900 K": [-442, -569, -138, 242]}, "seebeck_coefficient_by_axis_microvolt_per_K": {"best conducting": {"300 K": [785, 586, 390, 203], "600 K": [789, 663, 466, 269], "900 K": [-461, 339, 477, 282]}, "second": {"300 K": [713, 515, 319, 135], "600 K": [592, 586, 390, 192], "900 K": [-375, -121, 403, 222]}, "third": {"300 K": [694, 495, 300, 121], "600 K": [248, 580, 389, 195], "900 K": [-476, -427, 368, 234]}}, "conductivity_over_relaxation_time_1e18_per_ohm_m_s": {"300 K": [0.004, 0.039, 0.39, 3.2], "600 K": [0.0026, 0.024, 0.23, 2.2], "900 K": [0.082, 0.034, 0.19, 1.8]}, "conductivity_over_relaxation_time_by_axis_1e18_per_ohm_m_s": {"best conducting": {"300 K": [0.0064, 0.064, 0.64, 5.9], "600 K": [0.0051, 0.049, 0.48, 4.7], "900 K": [0.086, 0.058, 0.42, 4.1]}, "second": {"300 K": [0.0043, 0.043, 0.41, 3.1], "600 K": [0.002, 0.018, 0.17, 1.5], "900 K": [0.086, 0.028, 0.11, 1.0]}, "third": {"300 K": [0.0011, 0.011, 0.11, 0.72], "600 K": [0.00063, 0.0044, 0.043, 0.37], "900 K": [0.074, 0.017, 0.029, 0.25]}}, "undoped_seebeck_coefficient_microvolt_per_K": {"600 K": -646, "900 K": -434}, "undoped_seebeck_coefficient_with_scattering_by_density_of_states_microvolt_per_K": {"600 K": -644, "900 K": -411}, "undoped_seebeck_coefficient_by_axis_microvolt_per_K": {"best conducting": {"600 K": -660, "900 K": -446}, "second": {"600 K": -608, "900 K": -406}, "third": {"600 K": -671, "900 K": -451}}, "undoped_conductivity_over_relaxation_time_1e18_per_ohm_m_s": {"600 K": 0.0043, "900 K": 0.11}, "undoped_conductivity_over_relaxation_time_by_axis_1e18_per_ohm_m_s": {"best conducting": {"600 K": 0.0046, "900 K": 0.12}, "second": {"600 K": 0.0044, "900 K": 0.12}, "third": {"600 K": 0.0039, "900 K": 0.1}}, "undoped_carriers_of_each_sign_per_cm3": {"600 K": 4.9e+16, "900 K": 1.4e+18}, "fermi_level_below_the_valence_band_top_eV": {"300 K": [-0.16, -0.1, -0.04, 0.03], "600 K": [-0.4, -0.28, -0.16, -0.03], "900 K": [-0.59, -0.46, -0.28, -0.1]}, "conductivity_mass_in_electron_masses": {"300 K": [7.1, 7.1, 7.3, 8.7], "600 K": [12, 12, 12, 13], "900 K": [15, 15, 15, 16]}, "seebeck_mass_in_electron_masses": {"300 K": [7.3, 7.3, 7.4, 7.8], "600 K": [7.2, 7.2, 7.2, 7.1], "900 K": [5.9, 5.9, 5.9, 5.7]}, "highest_power_factor_over_relaxation_time_1e10_W_per_m_K2_s": {"300 K": 10, "600 K": 13, "900 K": 13}, "doping_at_that_power_factor_per_cm3": {"300 K": 1e+21, "600 K": 1e+21, "900 K": 1e+21}, "seebeck_coefficient_at_that_power_factor_microvolt_per_K": {"300 K": 176, "600 K": 247, "900 K": 269}, "gap_of_these_bands_eV": 0.84}, "ground_state": {"method": "r²SCAN", "program": "dft", "energy_above_hull_meV_per_atom": 17, "magnetic_order": "none"}, "notes_on_the_results": {"notes": ["The undoped crystal's own electrons and holes change the coefficient by 10 μV/K or more up to 10¹⁸ per cm³ at 600 K and up to 10²⁰ at 900 K, and the second set's often at heavier doping and lower temperature too. Those values, of which some even have their sign reversed, hang on the gap, and on giving electrons and holes the same relaxation time. r²SCAN usually makes a gap too narrow. HSE06 gives these bands a gap of 2.05 eV.", "The holes are so heavy that they may hop rather than move in bands, which the calculation assumes.", "The bands have a gap of 0.84 eV, against a gap of 0.89 eV without spin–orbit coupling.", "Within 0.3 eV of their top, the valence bands have maxima at the zone-boundary point k = (0, 1, 0) (one valley) and at Γ (one valley, 0.05 eV lower). Here k is in the reciprocal axes of the conventional cell. Valleys with a barrier of under 15 meV between them count as one.", "The undoped values hang on the gap, and the coefficient above all on the assumption that electrons and holes have the same relaxation time. At 600 K they hold only for a perfect crystal, since a real one's defects can outnumber so few carriers. At 600 K the coefficient can be tens of μV/K off, since the sums count no state over 18 kT from the Fermi level. At 300 K the gap is too wide for the sums to give them.", "The highest power factor is sought among the dopings of 10¹⁷ to 10²¹ per cm³ that give the coefficient the carriers' own sign, and leave the Fermi level within 0.5 eV of the gap. At 300, 600 and 900 K it is still rising at one of those limits."]}, "run_times": {"this_property": ["r²SCAN+SOC single point with band energies, 3 runs (16 atoms, 100 k-points): from 16 s (bands at 60 k-points) to 57 s (bands at 149 k-points) on 16 vCPUs, summing to 1.8 min.", "BoltzTraP2, band interpolation and Boltzmann transport (16 atoms, 9 bands, 215 irreducible k-points): 5 s on 4 vCPUs (Intel Xeon).", "BoltzTraP2, band interpolation and search for valleys (16 atoms, 9 bands, 215 irreducible k-points): 2 s on 4 vCPUs (Intel Xeon).", "Together these used 29 vCPU-minutes."]}}